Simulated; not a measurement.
{"formula": "Na2Be4(B2O5)(BO3)2", "space_group": "P1", "property": "relaxed structure and ground state", "method": {"name": "r²SCAN0", "program": "dft", "in_general": "The crystal is relaxed with density functional theory in a plane-wave PAW code, using r²SCAN0, a hybrid of r²SCAN with a quarter of exact exchange, with spin. DFT starts from a learned potential's guess (PET-MAD or PET-OMat) where that lies near the starting structure, and from the starting structure too where the guess goes far. A few collinear magnetic orders are tried wherever a moment survives, and the relaxation keeps the starting symmetry unless such an order lowers it. All this is at 0 K, for perfectly ordered crystals, without zero-point energy, spin–orbit coupling, a Hubbard U or long-range dispersion forces. Here r²SCAN relaxes each crystal first and searches its magnetic orders. r²SCAN0 then relaxes it again on a coarser k-mesh, and its energy is corrected to the usual mesh by the change that r²SCAN shows between the two. In HSE06, where we tested it, that leaves an error of about 2 meV per atom in an insulator, and up to 20 in a metal. Where both functionals give a crystal no moments and a gap of over 0.15 eV, and r²SCAN shows that the coarser mesh displaces its structure, that is corrected in the same way."}, "values": {"volume_Å3_per_atom": 9.41, "density_g_per_cm3": 2.53, "formation_energy_eV_per_atom": -2.744, "band_gap_eV": 7.98, "least_direct_gap_eV": 7.98, "magnetic_order": "none"}, "structure": {"cell": {"a": 8.782, "b": 12.677, "c": 15.138, "alpha": 90, "beta": 89.98, "gamma": 69.65}, "sites": [["Na", "1a", 0, 0, 0], ["Na", "1a", 0.0014, 0.5026, 0.6615], ["Na", "1a", 0.025, 0.4313, 0.2059], ["Na", "1a", 0.0282, 0.951, 0.5338], ["Na", "1a", 0.1134, 0.5444, 0.9014], ["Na", "1a", 0.1239, 0.9848, 0.7619], ["Na", "1a", 0.1283, 0.4668, 0.4376], ["Na", "1a", 0.1851, 0.9061, 0.2995], ["Na", "1a", 0.4749, 0.0308, 0.7977], ["Na", "1a", 0.5225, 0.485, 0.9385], ["Na", "1a", 0.5254, 0.9618, 0.2604], ["Na", "1a", 0.5282, 0.4126, 0.4034], ["Na", "1a", 0.6238, 0.0042, 0.0404], ["Na", "1a", 0.6259, 0.5128, 0.7013], ["Na", "1a", 0.6484, 0.9588, 0.5082], ["Na", "1a", 0.6607, 0.4351, 0.1589], ["Be", "1a", 0.0346, 0.7932, 0.8875], ["Be", "1a", 0.0354, 0.2638, 0.0614], ["Be", "1a", 0.0444, 0.2722, 0.5519], ["Be", "1a", 0.0628, 0.7392, 0.3933], ["Be", "1a", 0.0985, 0.1869, 0.8898], ["Be", "1a", 0.1044, 0.6868, 0.0556], ["Be", "1a", 0.1076, 0.1493, 0.3973], ["Be", "1a", 0.1132, 0.6577, 0.5625], ["Be", "1a", 0.2898, 0.2977, 0.8069], ["Be", "1a", 0.3017, 0.7771, 0.637], ["Be", "1a", 0.3096, 0.2532, 0.3094], ["Be", "1a", 0.3158, 0.7698, 0.1464], ["Be", "1a", 0.3315, 0.1812, 0.6461], ["Be", "1a", 0.3342, 0.7, 0.8092], ["Be", "1a", 0.334, 0.1769, 0.1375], ["Be", "1a", 0.359, 0.6505, 0.3031], ["Be", "1a", 0.5329, 0.28, 0.0629], ["Be", "1a", 0.5401, 0.7895, 0.8977], ["Be", "1a", 0.5457, 0.2529, 0.5559], ["Be", "1a", 0.551, 0.7546, 0.3901], ["Be", "1a", 0.5913, 0.191, 0.8958], ["Be", "1a", 0.6073, 0.6683, 0.0522], ["Be", "1a", 0.6116, 0.6769, 0.5613], ["Be", "1a", 0.6189, 0.146, 0.3882], ["Be", "1a", 0.7915, 0.2929, 0.8115], ["Be", "1a", 0.8076, 0.7626, 0.1476], ["Be", "1a", 0.8083, 0.7856, 0.6384], ["Be", "1a", 0.8159, 0.2524, 0.3067], ["Be", "1a", 0.8289, 0.6968, 0.8056], ["Be", "1a", 0.8346, 0.1653, 0.1391], ["Be", "1a", 0.8362, 0.1889, 0.6477], ["Be", "1a", 0.8549, 0.6538, 0.3129], ["B", "1a", 0.0616, 0.2391, 0.7246], ["B", "1a", 0.0726, 0.725, 0.7251], ["B", "1a", 0.0786, 0.1942, 0.2261], ["B", "1a", 0.0836, 0.7076, 0.2248], ["B", "1a", 0.3029, 0.2462, 0.975], ["B", "1a", 0.3056, 0.4827, 0.0928], ["B", "1a", 0.3124, 0.7464, 0.9767], ["B", "1a", 0.3162, 0.9849, 0.9393], ["B", "1a", 0.3176, 0.4587, 0.2609], ["B", "1a", 0.3223, 0.9706, 0.1087], ["B", "1a", 0.3304, 0.9785, 0.6078], ["B", "1a", 0.3314, 0.2026, 0.4749], ["B", "1a", 0.3345, 0.7056, 0.4755], ["B", "1a", 0.3411, 0.9573, 0.439], ["B", "1a", 0.3464, 0.4878, 0.7646], ["B", "1a", 0.3499, 0.4572, 0.5938], ["B", "1a", 0.5652, 0.7464, 0.7249], ["B", "1a", 0.5665, 0.2294, 0.7269], ["B", "1a", 0.5743, 0.2057, 0.2246], ["B", "1a", 0.5904, 0.6924, 0.2236], ["B", "1a", 0.8007, -0.0073, 0.8504], ["B", "1a", 0.8084, 0.2375, 0.9761], ["B", "1a", 0.8173, 0.739, 0.9758], ["B", "1a", 0.8168, 0.4715, 0.5174], ["B", "1a", 0.819, 0.2189, 0.475], ["B", "1a", 0.8197, 0.987, 0.6823], ["B", "1a", 0.8205, 0.455, 0.3519], ["B", "1a", 0.8268, 0.7192, 0.4744], ["B", "1a", 0.8362, 0.9622, 0.1825], ["B", "1a", 0.841, 0.4888, 0.8478], ["B", "1a", 0.8442, 0.4694, 0.016], ["B", "1a", 0.8682, 0.9471, 0.3515], ["O", "1a", 0.0051, 0.7115, 0.1471], ["O", "1a", 0.0114, 0.1767, 0.3031], ["O", "1a", 0.0161, 0.6896, 0.3022], ["O", "1a", 0.188, 0.0186, 0.4155], ["O", "1a", 0.2024, 0.5278, 0.5689], ["O", "1a", 0.2074, 0.255, 0.7241], ["O", "1a", 0.2105, 0.5589, 0.0361], ["O", "1a", 0.2134, 0.7471, 0.7239], ["O", "1a", 0.2131, 0.0582, 0.8827], ["O", "1a", 0.217, 0.2209, 0.2252], ["O", "1a", 0.2197, 0.2614, 0.8977], ["O", "1a", 0.2283, 0.2388, 0.0524], ["O", "1a", 0.2299, 0.7239, 0.2275], ["O", "1a", 0.2307, 0.7573, 0.8982], ["O", "1a", 0.2317, 0.7553, 0.0546], ["O", "1a", 0.2443, 0.7233, 0.5513], ["O", "1a", 0.2445, 0.2238, 0.5514], ["O", "1a", 0.2465, 0.4754, 0.1776], ["O", "1a", 0.2488, 0.2086, 0.3974], ["O", "1a", 0.2512, 0.9086, 0.6308], ["O", "1a", 0.2631, 0.4271, 0.8002], ["O", "1a", 0.2602, 0.9739, 0.0235], ["O", "1a", 0.2621, 0.6947, 0.3979], ["O", "1a", 0.2885, 0.383, 0.3156], ["O", "1a", 0.3081, 0.8945, 0.1669], ["O", "1a", 0.3527, 0.0534, 0.6645], ["O", "1a", 0.3836, 0.5668, 0.8118], ["O", "1a", 0.395, 0.0451, 0.1308], ["O", "1a", 0.3957, 0.9706, 0.523], ["O", "1a", 0.4061, 0.466, 0.6788], ["O", "1a", 0.4078, 0.5202, 0.287], ["O", "1a", 0.4463, 0.8857, 0.3821], ["O", "1a", 0.4461, 0.3806, 0.5378], ["O", "1a", 0.4558, 0.4116, 0.0702], ["O", "1a", 0.4642, 0.2329, 0.9769], ["O", "1a", 0.4675, 0.9205, 0.9148], ["O", "1a", 0.4758, 0.7231, 0.974], ["O", "1a", 0.4844, 0.7495, 0.8023], ["O", "1a", 0.4888, 0.2232, 0.8045], ["O", "1a", 0.4907, 0.7024, 0.4766], ["O", "1a", 0.4911, 0.2162, 0.1476], ["O", "1a", 0.4963, 0.1791, 0.4754], ["O", "1a", 0.5, 0.2096, 0.6501], ["O", "1a", 0.5009, 0.7199, 0.6494], ["O", "1a", 0.5073, 0.1828, 0.3], ["O", "1a", 0.5117, 0.6903, 0.1465], ["O", "1a", 0.515, 0.6911, 0.3022], ["O", "1a", 0.6926, 0.5381, 0.036], ["O", "1a", 0.6976, 0.0613, 0.9093], ["O", "1a", 0.7069, 0.2529, 0.7267], ["O", "1a", 0.7105, 0.7627, 0.7238], ["O", "1a", 0.7217, 0.219, 0.2248], ["O", "1a", 0.7192, 0.2586, 0.9008], ["O", "1a", 0.7255, 0.0171, 0.3838], ["O", "1a", 0.7278, 0.5503, 0.5745], ["O", "1a", 0.7322, 0.2394, 0.0548], ["O", "1a", 0.7358, 0.7501, 0.5495], ["O", "1a", 0.7363, 0.2243, 0.3969], ["O", "1a", 0.7372, 0.745, 0.8979], ["O", "1a", 0.7405, 0.2221, 0.5527], ["O", "1a", 0.7415, 0.7336, 0.053], ["O", "1a", 0.7435, 0.6963, 0.2241], ["O", "1a", 0.7449, -0.0047, 0.7644], ["O", "1a", 0.7479, 0.7241, 0.3964], ["O", "1a", 0.7493, 0.8951, 0.1643], ["O", "1a", 0.7516, 0.4599, 0.4354], ["O", "1a", 0.7594, 0.423, 0.8191], ["O", "1a", 0.7995, 0.381, 0.293], ["O", "1a", 0.8112, 0.9084, 0.6247], ["O", "1a", 0.8484, 0.0387, 0.1231], ["O", "1a", 0.8664, 0.566, 0.7936], ["O", "1a", 0.9001, 0.057, 0.6617], ["O", "1a", 0.9071, 0.4773, 0.9326], ["O", "1a", 0.9053, 0.5226, 0.3312], ["O", "1a", 0.9117, 0.9543, 0.2638], ["O", "1a", 0.9318, 0.3923, 0.0749], ["O", "1a", 0.9522, 0.9239, 0.8726], ["O", "1a", 0.9696, 0.4038, 0.5375], ["O", "1a", 0.9732, 0.7391, 0.9745], ["O", "1a", 0.9729, 0.2119, 0.9748], ["O", "1a", 0.9782, 0.2079, 0.4749], ["O", "1a", 0.9795, 0.8712, 0.4027], ["O", "1a", 0.9848, 0.2375, 0.647], ["O", "1a", 0.9898, 0.2247, 0.8017], ["O", "1a", 0.9927, 0.6841, 0.4759], ["O", "1a", 0.998, 0.7238, 0.8038], ["O", "1a", 1.0025, 0.7034, 0.65], ["O", "1a", 1.0033, 0.1925, 0.1475]], "relaxed_in": "r²SCAN0", "starting_structure": "a measured one from the Crystallography Open Database", "before_relaxation": {"space_group": "P1", "cell": {"a": 8.844, "b": 12.735, "c": 15.25, "alpha": 89.93, "beta": 89.99, "gamma": 69.72}, "sites": [["Na", "1a", 0, 0, 0], ["Na", "1a", 0.0025, 0.5098, 0.6592], ["Na", "1a", 0.0174, 0.4469, 0.1992], ["Na", "1a", 0.0224, 0.9625, 0.5289], ["Na", "1a", 0.1113, 0.5504, 0.8976], ["Na", "1a", 0.1203, 0.9934, 0.7582], ["Na", "1a", 0.124, 0.4772, 0.4324], ["Na", "1a", 0.1764, 0.9208, 0.2933], ["Na", "1a", 0.472, 0.0388, 0.7917], ["Na", "1a", 0.5167, 0.4963, 0.934], ["Na", "1a", 0.5195, 0.9737, 0.256], ["Na", "1a", 0.5231, 0.4264, 0.3996], ["Na", "1a", 0.6191, 0.0129, 0.0351], ["Na", "1a", 0.6266, 0.5157, 0.694], ["Na", "1a", 0.6404, 0.9753, 0.5073], ["Na", "1a", 0.6527, 0.4481, 0.1559], ["Be", "1a", 0.0294, 0.8028, 0.8827], ["Be", "1a", 0.0321, 0.2748, 0.0568], ["Be", "1a", 0.0405, 0.2827, 0.5473], ["Be", "1a", 0.0571, 0.751, 0.3886], ["Be", "1a", 0.0942, 0.1981, 0.8851], ["Be", "1a", 0.1, 0.6957, 0.051], ["Be", "1a", 0.1042, 0.1602, 0.3929], ["Be", "1a", 0.1083, 0.6684, 0.5578], ["Be", "1a", 0.2859, 0.3081, 0.802], ["Be", "1a", 0.2971, 0.7875, 0.6321], ["Be", "1a", 0.3056, 0.2641, 0.3047], ["Be", "1a", 0.3092, 0.7814, 0.1414], ["Be", "1a", 0.3294, 0.1906, 0.6412], ["Be", "1a", 0.3289, 0.7095, 0.8042], ["Be", "1a", 0.3299, 0.1873, 0.1324], ["Be", "1a", 0.3536, 0.662, 0.2982], ["Be", "1a", 0.5298, 0.2902, 0.0581], ["Be", "1a", 0.5354, 0.7984, 0.8928], ["Be", "1a", 0.5425, 0.2648, 0.5514], ["Be", "1a", 0.5459, 0.7662, 0.3854], ["Be", "1a", 0.5873, 0.201, 0.8906], ["Be", "1a", 0.6022, 0.6788, 0.0479], ["Be", "1a", 0.6065, 0.6871, 0.557], ["Be", "1a", 0.6148, 0.1574, 0.3841], ["Be", "1a", 0.7879, 0.3041, 0.8077], ["Be", "1a", 0.8017, 0.7743, 0.1429], ["Be", "1a", 0.8032, 0.7953, 0.6339], ["Be", "1a", 0.8116, 0.2641, 0.302], ["Be", "1a", 0.8241, 0.706, 0.8007], ["Be", "1a", 0.8313, 0.1758, 0.1346], ["Be", "1a", 0.8325, 0.1986, 0.643], ["Be", "1a", 0.8495, 0.6652, 0.3087], ["B", "1a", 0.0581, 0.2491, 0.7201], ["B", "1a", 0.0668, 0.736, 0.7201], ["B", "1a", 0.0751, 0.2052, 0.2217], ["B", "1a", 0.0776, 0.719, 0.2201], ["B", "1a", 0.2983, 0.2576, 0.9704], ["B", "1a", 0.3018, 0.4925, 0.0885], ["B", "1a", 0.3069, 0.7564, 0.9718], ["B", "1a", 0.3118, 0.9954, 0.9335], ["B", "1a", 0.3141, 0.4692, 0.2566], ["B", "1a", 0.3169, 0.982, 0.1032], ["B", "1a", 0.3259, 0.9886, 0.6025], ["B", "1a", 0.3265, 0.2142, 0.4708], ["B", "1a", 0.3291, 0.7163, 0.4704], ["B", "1a", 0.3363, 0.9676, 0.4331], ["B", "1a", 0.3386, 0.4991, 0.7599], ["B", "1a", 0.3451, 0.4696, 0.5889], ["B", "1a", 0.56, 0.7553, 0.7199], ["B", "1a", 0.5625, 0.241, 0.722], ["B", "1a", 0.5708, 0.2164, 0.22], ["B", "1a", 0.585, 0.7037, 0.2192], ["B", "1a", 0.7959, 0.003, 0.8471], ["B", "1a", 0.8056, 0.2468, 0.9714], ["B", "1a", 0.8122, 0.749, 0.9709], ["B", "1a", 0.8126, 0.482, 0.5125], ["B", "1a", 0.8151, 0.2298, 0.4704], ["B", "1a", 0.8161, 0.9964, 0.678], ["B", "1a", 0.8167, 0.4661, 0.3471], ["B", "1a", 0.8209, 0.7303, 0.4698], ["B", "1a", 0.83, 0.973, 0.179], ["B", "1a", 0.8353, 0.499, 0.8435], ["B", "1a", 0.8389, 0.4804, 0.0116], ["B", "1a", 0.8614, 0.9582, 0.3486], ["O", "1a", 0, 0.7215, 0.1423], ["O", "1a", 0.0072, 0.1879, 0.2985], ["O", "1a", 0.0105, 0.701, 0.2976], ["O", "1a", 0.1843, 0.0297, 0.4107], ["O", "1a", 0.1979, 0.5389, 0.5634], ["O", "1a", 0.2043, 0.2634, 0.7195], ["O", "1a", 0.2068, 0.5687, 0.0318], ["O", "1a", 0.2081, 0.7584, 0.719], ["O", "1a", 0.2094, 0.0693, 0.8768], ["O", "1a", 0.2144, 0.2308, 0.2205], ["O", "1a", 0.2153, 0.273, 0.893], ["O", "1a", 0.2244, 0.2505, 0.0481], ["O", "1a", 0.2242, 0.735, 0.2226], ["O", "1a", 0.2254, 0.768, 0.8933], ["O", "1a", 0.2256, 0.7662, 0.0497], ["O", "1a", 0.2391, 0.735, 0.5465], ["O", "1a", 0.2398, 0.2351, 0.5467], ["O", "1a", 0.2416, 0.4859, 0.1728], ["O", "1a", 0.2447, 0.2201, 0.3927], ["O", "1a", 0.2468, 0.9201, 0.6258], ["O", "1a", 0.2545, 0.4376, 0.7924], ["O", "1a", 0.2555, 0.9848, 0.0178], ["O", "1a", 0.2571, 0.7049, 0.3931], ["O", "1a", 0.285, 0.3937, 0.311], ["O", "1a", 0.2996, 0.9064, 0.1613], ["O", "1a", 0.3532, 0.0625, 0.658], ["O", "1a", 0.3751, 0.5769, 0.8082], ["O", "1a", 0.3909, 0.0552, 0.1254], ["O", "1a", 0.3922, 0.9803, 0.5174], ["O", "1a", 0.4007, 0.4792, 0.6742], ["O", "1a", 0.4037, 0.5311, 0.2819], ["O", "1a", 0.4402, 0.8964, 0.3763], ["O", "1a", 0.4438, 0.3934, 0.5339], ["O", "1a", 0.452, 0.4222, 0.0659], ["O", "1a", 0.46, 0.2443, 0.972], ["O", "1a", 0.4625, 0.9301, 0.9092], ["O", "1a", 0.4704, 0.7326, 0.9692], ["O", "1a", 0.4804, 0.7574, 0.7976], ["O", "1a", 0.4844, 0.235, 0.7996], ["O", "1a", 0.4855, 0.713, 0.4713], ["O", "1a", 0.4882, 0.2256, 0.1429], ["O", "1a", 0.4914, 0.1917, 0.4707], ["O", "1a", 0.4961, 0.2211, 0.645], ["O", "1a", 0.4957, 0.7302, 0.6441], ["O", "1a", 0.5042, 0.1928, 0.2956], ["O", "1a", 0.5056, 0.7025, 0.1416], ["O", "1a", 0.51, 0.7018, 0.2974], ["O", "1a", 0.6881, 0.5491, 0.0326], ["O", "1a", 0.69, 0.071, 0.9044], ["O", "1a", 0.7025, 0.2645, 0.7218], ["O", "1a", 0.7059, 0.7716, 0.7191], ["O", "1a", 0.7174, 0.2304, 0.22], ["O", "1a", 0.7169, 0.267, 0.8955], ["O", "1a", 0.72, 0.0286, 0.382], ["O", "1a", 0.722, 0.5607, 0.5693], ["O", "1a", 0.7288, 0.2491, 0.05], ["O", "1a", 0.7309, 0.7604, 0.5451], ["O", "1a", 0.7321, 0.2351, 0.3921], ["O", "1a", 0.7324, 0.755, 0.8931], ["O", "1a", 0.7364, 0.2334, 0.5482], ["O", "1a", 0.7355, 0.7455, 0.0484], ["O", "1a", 0.7384, 0.7074, 0.2192], ["O", "1a", 0.7413, 0.0055, 0.7604], ["O", "1a", 0.7425, 0.7351, 0.3914], ["O", "1a", 0.745, 0.9058, 0.1601], ["O", "1a", 0.7489, 0.4701, 0.4306], ["O", "1a", 0.753, 0.4337, 0.8154], ["O", "1a", 0.7941, 0.3926, 0.2882], ["O", "1a", 0.806, 0.9188, 0.6212], ["O", "1a", 0.8453, 0.0487, 0.1197], ["O", "1a", 0.8631, 0.5754, 0.7892], ["O", "1a", 0.8957, 0.0671, 0.6572], ["O", "1a", 0.9011, 0.4884, 0.9285], ["O", "1a", 0.9014, 0.5335, 0.3259], ["O", "1a", 0.903, 0.9671, 0.2608], ["O", "1a", 0.9279, 0.4038, 0.0701], ["O", "1a", 0.9465, 0.9344, 0.8699], ["O", "1a", 0.9655, 0.4145, 0.534], ["O", "1a", 0.9684, 0.7486, 0.9699], ["O", "1a", 0.9691, 0.2234, 0.9701], ["O", "1a", 0.9747, 0.2181, 0.4702], ["O", "1a", 0.9746, 0.883, 0.3982], ["O", "1a", 0.9812, 0.247, 0.6426], ["O", "1a", 0.9853, 0.236, 0.7972], ["O", "1a", 0.9874, 0.6957, 0.471], ["O", "1a", 0.9923, 0.7348, 0.799], ["O", "1a", 0.9978, 0.714, 0.645], ["O", "1a", 0.9995, 0.2037, 0.1427]]}}, "measured": ["The calculation began from the structure of COD 4121298 (Journal of the American Chemical Society, 2013, doi:10.1021/ja410543w)."], "notes_on_the_results": {"notes": ["Relaxed Na₂Be₄(B₂O₅)(BO₃)₂: space group P1, 168 atoms in the primitive cell, 9.41 Å³ per atom, 2.53 g/cm³", "Neighbours: Na1 has 9 O (3 at 2.22 to 2.26 and 6 at 2.64 to 3.32 Å) and 2 Be at 2.97 and 3.05 Å [2 more O at 3.41 to 3.42 Å]. Na2 has 7 O (5 at 2.32 to 2.62 and 2 at 3.01 to 3.17 Å) and 1 Be at 2.90 Å [2 more O at 3.42 to 3.43 Å]. Na3 has 6 O (3 at 2.24 to 2.28 and 3 at 2.63 to 2.74 Å) [1 more O at 3.22 Å]. Na4 and Na13 have 6 O at 2.28 to 2.91 Å [more O from 3.01 Å]. Na5 has 7 O (3 at 2.22 to 2.30 and 4 at 2.59 to 2.83 Å) [1 more O at 3.21 Å]. Na6 has 7 O (4 at 2.31 to 2.55 and 3 at 2.86 to 2.92 Å) [1 more O at 3.28 Å]. Na7 has 6 O (5 at 2.31 to 2.66 and 1 at 3.03 Å) and 1 Be at 3.04 Å [1 more O at 3.13 Å]. Na8 has 7 O (6 at 2.26 to 2.55 and 1 at 2.93 Å) and 1 Be at 2.88 Å [2 more O at 3.21 to 3.23 Å]. Na9 and Na12 have 6 O at 2.24 to 2.82 Å [more O from 3.19 Å]. Na10 has 7 O (3 at 2.32 to 2.36 and 4 at 2.66 to 2.96 Å) [2 more O at 3.35 to 3.36 Å]. Na11 has 6 O (3 at 2.30 to 2.35 and 3 at 2.74 to 2.82 Å) [2 more O at 3.29 to 3.36 Å]. Na14 has 8 O (3 at 2.22 to 2.24, 3 at 2.59 to 2.80 and 2 at 3.14 to 3.21 Å) and 2 Be at 2.94 and 3.14 Å [1 more O at 3.51 Å]. Na15 has 5 O (3 at 2.18 to 2.22 and 2 at 2.56 to 2.69 Å) [1 more O at 2.97 Å]. Na16 has 8 O at 2.34 to 3.04 Å and 1 Be at 2.96 Å [3 more O at 3.48 to 3.58 Å]. Be1 to Be32 have 4 O at 1.56 to 1.68 Å [BeO₄ tetrahedron, angles 104 to 118°]. B1 to B32 have 3 O at 1.34 to 1.40 Å. O1 to O3, O11, O12, O14, O17, O19, O38, O40, O41, O43, O47, O51, O59 to O62, O64, O81, O83 and O88 have 1 B at 1.36 to 1.37 Å and 2 Be at 1.61 to 1.66 Å. O4, O25, O26, O31, O36, O54, O55, O67, O69 and O76 have 1 B at 1.34 to 1.35 Å, 1 Be at 1.57 to 1.59 Å and 2 Na (1 at 2.21 to 2.27 and 1 at 2.56 to 2.86 Å). O5, O9, O20, O28, O32, O34, O48, O65, O70, O72, O74, O78 and O82 have 1 B at 1.35 to 1.36 Å, 1 Be at 1.56 to 1.60 Å and 2 Na at 2.24 to 2.55 Å. O6 has 1 B at 1.36 Å, 2 Be at 1.63 and 1.66 Å and 2 Na at 3.17 and 3.19 Å. O7, O21 and O33 have 1 B at 1.34 to 1.35 Å, 1 Be at 1.57 to 1.59 Å and 2 Na (1 at 2.22 to 2.24 and 1 at 2.96 to 3.03 Å). O8, O10, O16, O23, O35, O42, O45, O52, O53, O56, O80, O84 and O85 have 1 B at 1.36 to 1.37 Å, 2 Be at 1.61 to 1.68 Å and 1 Na at 2.63 to 2.93 Å. O13, O39, O44, O57, O58, O79, O86 and O87 have 1 B at 1.36 to 1.38 Å, 2 Be at 1.62 to 1.67 Å and 1 Na at 2.45 to 2.60 Å. O15, O37, O46 and O50 have 1 B at 1.36 Å, 2 Be at 1.61 to 1.66 Å and 1 Na at 2.95 to 3.17 Å. O18, O22, O29, O30, O63, O66, O73 and O75 have 2 B at 1.39 to 1.40 Å (129 to 139° apart) and 1 Na at 2.18 to 2.33 Å. O24, O27, O49, O68 and O71 have 1 B at 1.35 to 1.36 Å, 1 Be at 1.58 to 1.60 Å and 3 Na (1 at 2.28 to 2.35 and 2 at 2.60 to 2.85 Å). O77 has 1 B at 1.36 Å, 1 Be at 1.58 Å and 2 Na at 2.26 and 2.55 Å. The shortest Be–Be distance is 2.71 Å, Na–B 2.72 Å and Na–Na 3.26 Å.", "DFT ends in this structure both from the starting structure and from a learned potential's guess. Those two relaxations were in r²SCAN, from whose result r²SCAN0 went on.", "Formation energy: −2.744 eV per atom, from bcc Na (space group Im-3m), hcp Be (space group P6_3/mmc), α-rhombohedral B (space group R-3m) and O₂ molecules.", "Magnetism: no moments.", "r²SCAN had relaxed the crystal to 9.55 Å³ per atom.", "Band gap (r²SCAN0): 7.98 eV, direct, at Γ. On this structure r²SCAN's gap is 5.71 eV, and direct."]}, "run_times": {"this_calculation": ["The learned potential PET-MAD, first guess at the structure, which DFT may not use (168 atoms): 5.6 min on 4 vCPUs (AMD EPYC).", "r²SCAN single point, 5 runs (168 atoms): from 11 s (2 k-points) to 3.7 min (32 k-points) on 16 vCPUs, summing to 11 min.", "r²SCAN relaxation, 2 runs (168 atoms, 5 steps): 93 s (8 k-points) and 1.8 min (6 k-points) on 16 vCPUs (AMD EPYC).", "r²SCAN0 relaxation (168 atoms, 2 k-points, 6 steps): 2.1 min on 32 vCPUs (Intel Xeon).", "r²SCAN single point with band energies, 2 runs (168 atoms, 8 k-points): 2.7 min (bands at 44 k-points) and 3.2 min (bands at 15 k-points) on 16 vCPUs.", "r²SCAN0 single point with band energies (168 atoms, 4 k-points, bands at 1 k-point): 2.4 min on 32 vCPUs (AMD EPYC).", "Together these used 8.1 vCPU-hours."]}}